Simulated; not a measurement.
{"formula": "NaNiInCl6", "space_group": "P-31c", "property": "effective masses", "method": {"name": "r²SCAN+U without spin–orbit coupling or phonons, as the bare bands' conductivity masses, averaged over each edge's carriers at 300 K", "program": "The DFT code and BoltzTraP2 26.3.1"}, "notes": ["A carrier's mass is the harmonic mean over directions.", "The distance to the next band is the least at one k-point, among the states within 0.1 eV of the edge.", "A density-of-states mass is that of one band with both spins which would hold as many carriers.", "Spin–orbit coupling on its heavy atoms can change the masses markedly.", "The moments are held in their order, which a real crystal may have lost at 300 K. Another order, even of nearly the same energy, can halve or double a heavy mass.", "Values are capped at 50 mₑ. A heavier mass is only rough, and the interpolation's noise can make it far too light.", "These masses can depend strongly on the U, and with the same U two codes differed by a quarter in one of our tests. Real carriers in such a crystal may hop as small polarons, which are left out.", "Coordinates of k are in the reciprocal axes of the conventional cell.", "The remaining notes are on the crystal's structure and ground state.", "In our tests on five chlorides and bromides, the gap in r²SCAN with a U was up to 1.5 eV too narrow.", "r²SCAN+U can choose the wrong magnetic order, or give one to a crystal that really has none."], "caution": "Some of these results are doubtful; see the notes after them.", "values": {"electron_mass_mₑ": 32, "electron_masses_by_direction_mₑ": {"in the ab plane": 29, "along c": 41}, "electron_density_of_states_mass_mₑ": 17, "effective_density_of_conduction_states_at_300_K_per_cm3": 1.8e+21, "conduction_bottom_at": "near k = (0.2, 0.2, 0.5)", "distance_to_the_next_conduction_band_of_its_spin_eV": 0.0, "distance_to_the_conduction_bottom_of_the_other_spin_eV": 0.6, "hole_mass_mₑ": 6.6, "hole_masses_by_direction_mₑ": {"in the ab plane": 4.5, "along c": "over 50"}, "hole_density_of_states_mass_mₑ": 13, "effective_density_of_valence_states_at_300_K_per_cm3": 1.2e+21, "valence_top_at": "near k = (0.13, −0.07, 0.33)", "distance_to_the_next_valence_band_of_its_spin_eV": 0.0, "distance_to_the_valence_top_of_the_other_spin_eV": 0.12}, "structure": {"cell": {"a": 6.356, "c": 12.302}, "sites": [["Na", "2b", 0, 0, 0], ["Ni", "2c", "1/3", "2/3", 0.25], ["In", "2d", "2/3", "1/3", 0.25], ["Cl", "12i", 0.0128, 0.3655, 0.1362]], "relaxed_in": "r²SCAN+U (U = 2.4 eV on Ni)", "starting_structure": "a calculated one from the Alexandria database"}, "ground_state": {"method": "r²SCAN+U", "program": "dft", "energy_above_hull_meV_per_atom": 3, "magnetic_order": "ferromagnetic", "kind_of_order_is_decided_in_this_method": false}, "notes_on_the_results": {"notes": ["Holes, whose edge lies at a point near k = (0.13, −0.07, 0.33): 4.55 mₑ in the ab plane and 70 along c, with a harmonic mean of 6.61. Their density-of-states mass, that of one band with both spins which would hold as many carriers as all their valleys do, is 13.2 mₑ. At the edge's own wavevector, the next band of its spin lies 0.02 eV lower. Among the states within 0.1 eV of the edge, that vertical distance falls to zero. The other spin's edge lies about 0.12 eV lower.", "The remaining notes are on the crystal's structure and ground state.", "The magnetic order is undecided, since the lowest states are too close to rank with confidence."], "on_the_method": {"known_error": "We have no test on magnets or on bands as narrow as its electrons' and holes', whose masses depend strongly on the functional and the U, and whose real carriers often hop as small polarons."}}, "run_times": {"this_property": ["r²SCAN+U single point with band energies, 6 runs (18 atoms, 108 k-points, spin-polarised): from 12 s (bands at 1 k-point) to 1.8 min (bands at 320 k-points) on 16 vCPUs (Intel Xeon), summing to 4.4 min.", "BoltzTraP2, band interpolation and Boltzmann transport (18 atoms, 24 bands, 162 irreducible k-points): 8 s on 4 vCPUs (AMD EPYC).", "Together these used 71 vCPU-minutes."]}}